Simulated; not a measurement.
{"formula": "Fr2KGdF6", "space_group": "P-1", "property": "relaxed structure and formation energy", "method": {"name": "r²SCAN", "program": "dft", "known_error": "On oxides and halides in our tests, it missed measured formation enthalpies by 0.07 eV per atom and volumes by 1% on average."}, "notes": ["DFT took every step of the relaxation. No distortion of lower symmetry was looked for, except any that an order of spins or orbitals brings, so the crystal may be unstable against one.", "The values with spin–orbit coupling rest on a further run, with no atom moved and the spins started along c. All the others leave it out.", "The hull is built from a list of measured and predicted phases of these elements, in the same method. Most of those were relaxed by a learned potential and then loosely by DFT, which in a few left the potential's cell as it was.", "A label such as F1 counts that element's sites, in the structure's order.", "The crystal's structure is within 0.1 Å of space group I4/m.", "Nearly all the compounds of Fr from which the hull is built are copies of like elements' compounds, so a missing competing phase is likelier than usual.", "Francium has no stable isotope, so this crystal is radioactive.", "The gap of a halide in r²SCAN is typically 25 to 35% too narrow, by our tests.", "With spin–orbit coupling a gap in r²SCAN is usually too narrow, so it needn't be nearer the real one than the gap without.", "r²SCAN can choose the wrong magnetic order, or give one to a crystal that really has none."], "caution": "Some of these results are doubtful; see the notes after them.", "structure": {"cell": {"a": 6.766, "b": 6.766, "c": 6.773, "alpha": 60.06, "beta": 60.07, "gamma": 90}, "sites": [["Fr", "2i", 0.2499, 0.7499, 0.5], ["K", "1a", 0, 0, 0], ["Gd", "1e", 0.5, 0.5, 0], ["F", "2i", 0.2515, 0.2862, 1.0005], ["F", "2i", 0.2672, 0.272, 0.4618], ["F", "2i", 0.2888, 0.7506, 0.9953]], "relaxed_in": "r²SCAN", "before_relaxation": {"source": "a guess, made by putting other elements into another crystal's structure, with its cell estimated from like compounds, by learned potentials and a fit to DFT's volumes", "space_group": "P-1", "cell": {"a": 6.788, "b": 6.79, "c": 6.83, "alpha": 60.33, "beta": 60.29, "gamma": 89.97}, "sites": [["Fr", "2i", 0.25, 0.7481, 0.4987], ["K", "1a", 0, 0, 0], ["Gd", "1e", 0.5, 0.5, 0], ["F", "2i", 0.2289, 0.3097, 0.9997], ["F", "2i", 0.2626, 0.2837, 0.4613], ["F", "2i", 0.3171, 0.779, 0.9854]]}}, "values": {"formation_energy_eV_per_atom": -3.519, "energy_above_hull_meV_per_atom": 0, "band_gap_eV": 6.14, "gap_is_direct": true, "least_direct_gap_eV": 6.14, "density_g_per_cm3": 5.72, "volume_Å3_per_atom": 21.97, "magnetic_order": "ferromagnetic", "kind_of_order_is_decided_in_this_method": false, "net_moment_μB_per_formula_unit": 7.0, "formation_energy_with_spin_orbit_eV_per_atom": -3.518, "band_gap_with_spin_orbit_eV": 5.97, "dimensions_of_bonding": 3, "is_polar": false, "nearest_neighbours_Å": {"Gd–F": 2.22, "K–F": 2.58, "Fr–F": 3.26}, "neighbours": {"Fr": "12 F at 3.26 to 3.53 Å [FrF₁₂ cuboctahedron]", "K": "6 F at 2.58 Å [KF₆ octahedron]", "Gd": "6 F at 2.22 Å [GdF₆ octahedron]", "F1": "1 Gd at 2.22 Å, 1 K at 2.58 Å and 4 Fr (2 at 3.28 and 2 at 3.51 Å)", "F2": "1 Gd at 2.22 Å, 1 K at 2.58 Å and 4 Fr at 3.37 to 3.41 Å", "F3": "1 Gd at 2.22 Å, 1 K at 2.58 Å and 4 Fr at 3.26 to 3.53 Å"}, "lowest_mixture_of_other_formulas": [{"formula": "Fr3GdF6", "space_group": "P2_1/c", "share_of_atoms": 0.667, "formation_energy_eV_per_atom": -3.462, "structure_is_by_analogy": true}, {"formula": "K2GdF5", "space_group": "Pnma", "share_of_atoms": 0.267, "formation_energy_eV_per_atom": -3.719, "structure_is_from": "the Materials Project"}, {"formula": "KF", "space_group": "Fm-3m", "share_of_atoms": 0.067, "formation_energy_eV_per_atom": -2.929, "structure_is_from": "the Materials Project"}], "energy_above_that_mixture_meV_per_atom": -24}, "notes_on_the_results": {"notes": ["The lowest orders that were compared lie within 1 meV per magnetic atom of each other, so in this method the crystal would order only below about 10 K, if at all, unless other pairs of spins couple more strongly.", "The formation energy is relative to bcc Fr (a calculated form, as the solid has never been made), bcc K, ferromagnetic hcp Gd and F₂ molecules.", "Another structure of this formula, one built by analogy with a form of Cs₂KYF₆, in space group Fm-3m, is level with the crystal, and has nearly the same volume.", "The magnetic order is undecided, since the lowest states are too close to rank with confidence.", "The band gap is direct, at Γ. Both edges of the gap belong to the majority spin."]}, "run_times": {"relaxation_and_ground_state": ["r²SCAN single point, 9 runs (10 atoms, spin-polarised): from 35 s (36 k-points, light settings) to 73 s (48 k-points) on 4 vCPUs (Intel Xeon), summing to 7.2 min.", "r²SCAN single point, 7 runs (20 atoms, 18 k-points, spin-polarised, light settings): 12 to 18 s each on 16 vCPUs (Intel Xeon), summing to 97 s.", "r²SCAN relaxation, 4 runs (spin-polarised): from 76 s (10 atoms, 6×6×6 k-mesh, 2 steps) to 6.3 min (20 atoms, 24 k-points, 31 steps) on 16 vCPUs (Intel Xeon), summing to 12 min.", "r²SCAN single point with band energies, 2 runs (10 atoms, 6×6×6 k-mesh, spin-polarised): 74 s (bands at 7 k-points) and 79 s (bands at 113 k-points) on 16 vCPUs (Intel Xeon).", "r²SCAN single point with band energies (10 atoms, 3×3×3 k-mesh, bands at 15 k-points, spin-polarised): 63 s on 4 vCPUs (Intel Xeon).", "r²SCAN+SOC single point with band energies, 2 runs (10 atoms, 3×3×3 k-mesh): 86 s (bands at 15 k-points) and 4.9 min (with a search for the band edges over many further k-points) on 16 vCPUs (Intel Xeon).", "Together these used 6.5 vCPU-hours."]}}